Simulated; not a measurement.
{"formula": "InGaP2S8", "space_group": "P222", "property": "orbital make-up of the electronic states", "method": {"name": "r²SCAN+rVV10, with Löwdin's projections of the states", "program": "our DFT code", "known_error": "In our tests on 61 crystals, our DFT code and VASP agreed within 0.05 eV on a centre and 1 point on a share nine times in ten, but another choice of orbitals often changes a share by 10 to 60% of itself, and typically moves a centre by 0.1 eV, or by 0.3 for an early metal's d and 0.7 for a metal's p."}, "notes": ["Our DFT code projects the states on free atoms' orbitals, made orthogonal by Löwdin's method, and our own script averages over energy, so counts and shares are approximate.", "A shell's centre is the mean energy of the middle 80% of its filled states, over all its element's atoms, and its marks are the means around their 10% and 90% points. Its count includes its share of the bonds, so a formally empty shell has one too.", "Energies are from the valence-band top, and states are counted down to −17 eV. A shell may have gaps between its marks, so its centre is a mean and needn't be a level. Weight in a distant band can pull a mark far out, and the centre too.", "The shares of the highest filled and the lowest empty state are means over any states that are degenerate with them. Those within 0.3 eV can differ, since a flatter band nearby can outweigh that state.", "The rest of the states lies in shells that aren't named, such as most elements' outer s, or in no orbital, as between the atoms.", "These states are calculated without spin–orbit coupling, which would split In 5p.", "The remaining notes are on the crystal's structure and ground state.", "The gap in r²SCAN+rVV10 is typically 20 to 30% too narrow, by our tests."], "values": {"filled_shells": {"In 5s": {"electrons_per_atom": 0.9, "centre_eV": -6.08, "lower_mark_eV": -13.2, "upper_mark_eV": -4.0}, "In 5p": {"electrons_per_atom": 1.5, "centre_eV": null, "lower_mark_eV": null, "upper_mark_eV": -1.3}, "Ga 4s": {"electrons_per_atom": 0.9, "centre_eV": -7.31, "lower_mark_eV": -14.5, "upper_mark_eV": -4.6}, "Ga 4p": {"electrons_per_atom": 1.6, "centre_eV": null, "lower_mark_eV": null, "upper_mark_eV": -1.7}, "P 3p": {"electrons_per_atom": 2.8, "centre_eV": null, "lower_mark_eV": null, "upper_mark_eV": -4.3}, "S 3p": {"electrons_per_atom": 4.5, "centre_eV": -2.4, "lower_mark_eV": -5.8, "upper_mark_eV": -0.5}}, "shares_within_0.3_eV_of_the_valence_band_top_percent": {"S 3p": 97, "the rest": 2}, "shares_within_0.3_eV_of_the_conduction_band_bottom_percent": {"S 3p": 46, "In 5s": 17, "P 3p": 8, "Ga 4s": 6, "In 5p": 1, "Ga 4p": 1, "the rest": 21}, "shares_of_the_highest_filled_state_percent": {"S 3p": 98, "In 5p": 1, "the rest": 1}, "shares_of_the_lowest_empty_state_percent": {"S 3p": 36, "In 5s": 33, "P 3p": 19, "Ga 4p": 2, "the rest": 10}}, "structure": {"cell": {"a": 5.743, "b": 6.104, "c": 9.228}, "sites": [["In", "1a", 0, 0, 0], ["Ga", "1g", 0, 0.5, 0.5], ["P", "1c", 0, 0.5, 0], ["P", "1h", 0.5, 0.5, 0.5], ["S", "4u", 0.2103, 0.2975, 0.1236], ["S", "4u", 0.278, 0.299, 0.6149]], "relaxed_in": "r²SCAN+rVV10", "starting_structure": "a calculated one, made by putting other elements into a structure from the Materials Project or the Crystallography Open Database and relaxing it with the learned potential PET-OMat"}, "ground_state": {"method": "r²SCAN+rVV10", "program": "our DFT code", "energy_above_hull_meV_per_atom": 80, "magnetic_order": "none"}, "notes_on_the_results": {"notes": ["Part of In 5p lies far down, among the s bands, which pull its lower mark down to −14.5 eV, and can pull its centre too, which comes out at −5.60 eV, so neither is given as a value.", "Part of Ga 4p lies far down, among the s bands, which pull its lower mark down to −14.6 eV, and can pull its centre too, which comes out at −6.25 eV, so neither is given as a value.", "Part of P 3p lies far down, among the s bands, which pull its lower mark down to −13.2 eV, and can pull its centre too, which comes out at −7.40 eV, so neither is given as a value."]}, "run_times": {"this_property": ["Our DFT code, r²SCAN+rVV10 single point with density of states (12 atoms, 60 k-points, 540-point k-mesh for the density of states): 33 s on 16 vCPUs (AMD EPYC)."]}}